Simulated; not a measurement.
{"formula": "MnRhAs2", "space_group": "Pmc2_1", "property": "relaxed structure and formation energy", "method": {"name": "r²SCAN", "program": "dft", "known_error": "On magnetic metals in our tests, it missed measured formation enthalpies by 0.08 eV per atom and volumes by 2% on average. Its competing phases and elements may have used any of our builds. Put on one zero, their energies agreed within 0.13 meV per atom in nine of ten, but about one magnetic run in fifty ended in another state."}, "notes": ["A learned potential took the relaxation's first steps, and DFT finished it. No distortion of lower symmetry was looked for, except any that an order of spins or orbitals brings, so the crystal may be unstable against one.", "The hull is built from a list of measured and predicted phases of these elements, in the same method. Most of those were relaxed by a learned potential and then loosely by DFT, which in a few left the potential's cell as it was.", "In our tests the cohesive energies of 22 transition metals missed by 0.4 eV per atom on average, and a compound carries its elements' errors in proportion.", "The states at the Fermi level are averaged over about 0.1 eV.", "A label such as As1 counts that element's sites, in the structure's order.", "Our list of phases has no other structure of this formula, so none was compared.", "r²SCAN can give a metal moments that are too large, or that the real one lacks, and can choose the wrong order."], "values": {"formation_energy_eV_per_atom": -0.444, "energy_above_hull_meV_per_atom": 74, "cohesive_energy_eV_per_atom": 4.05, "band_gap_eV": 0.0, "states_at_fermi_level_per_eV_per_atom": 0.41, "unenhanced_sommerfeld_coefficient_mJ_per_K2_per_mol_of_atoms": 0.96, "density_g_per_cm3": 8.03, "volume_Å3_per_atom": 15.9, "magnetic_order": "antiferromagnetic", "kind_of_order_is_decided_in_this_method": true, "net_moment_μB_per_formula_unit": 0.0, "dimensions_of_bonding": 3, "is_polar": true, "nearest_neighbours_Å": {"Rh–As": 2.45, "Mn–As": 2.49}, "neighbours": {"Mn": "6 As at 2.49 to 2.61 Å, 2 Mn at 2.88 Å and 2 Rh at 3.12 Å [MnAs₆ octahedron, angles 75 to 102°]", "Rh": "6 As (1 at 2.45, 4 at 2.54 and 1 at 2.61 Å), 2 Rh at 2.89 Å and 2 Mn at 3.12 Å [RhAs₆ octahedron, angles 75 to 104°]", "As1": "2 Mn at 2.49 and 2.61 Å and 4 Rh at 2.54 Å", "As2": "2 Rh at 2.45 and 2.61 Å and 4 Mn (2 at 2.53 and 2 at 2.56 Å)"}, "lowest_mixture_of_other_formulas": [{"formula": "RhAs2", "space_group": "P2_1/c", "share_of_atoms": 0.375, "formation_energy_eV_per_atom": -0.568, "structure_is_from": "the Materials Project"}, {"formula": "MnRhAs", "space_group": "P-62m", "share_of_atoms": 0.375, "formation_energy_eV_per_atom": -0.518, "structure_is_from": "the Materials Project"}, {"formula": "MnAs", "space_group": "P6_3/mmc", "share_of_atoms": 0.25, "formation_energy_eV_per_atom": -0.446, "structure_is_from": "the Materials Project"}], "energy_above_that_mixture_meV_per_atom": 74}, "structure": {"cell": {"a": 3.623, "b": 6.198, "c": 5.664}, "sites": [["Mn", "2a", 0, 0.0422, 0], ["Rh", "2b", 0.5, 0.4526, 0.0107], ["As", "2a", 0, 0.3363, 0.2992], ["As", "2b", 0.5, 0.1674, 0.7104]], "relaxed_in": "r²SCAN", "before_relaxation": {"source": "a calculated one from the Open Quantum Materials Database", "space_group": "Pmc2_1", "cell": {"a": 3.56, "b": 6.133, "c": 5.606}, "sites": [["Mn", "2a", 0, 0.0467, 0], ["Rh", "2b", 0.5, 0.4373, 0.0052], ["As", "2a", 0, 0.3262, 0.31], ["As", "2b", 0.5, 0.1567, 0.7008]]}}, "notes_on_the_results": {"notes": ["Through its 6 As, Mn shares faces with 2 Mn, edges with 2 Mn and 4 Rh, and corners with 4 Mn (Mn–As–Mn 131°) and 8 Rh. Through its 6 As, Rh shares faces with 2 Rh, edges with 4 Mn and 2 Rh, and corners with 8 Mn and 4 Rh (Rh–As–Rh 132°).", "The formation energy is relative to antiferromagnetic δ-Mn (lower in r²SCAN than its usual form), fcc Rh and black As (not its usual form).", "The relaxed crystal is itself among the listed phases, one from OQMD."]}, "run_times": {"relaxation_and_ground_state": ["The learned potential PET-OMat, first guess at the structure, which DFT may not use (8 atoms): 10 s on 4 vCPUs (AMD EPYC).", "r²SCAN single point, 5 runs (8 atoms, spin-polarised): from 17 s (90 k-points) to 31 s (400 k-points, light settings) on 4 vCPUs (AMD EPYC), summing to 2.2 min.", "r²SCAN single point, 13 runs (spin-polarised): from 10 s (8 atoms, 350 k-points, light settings) to 23 s (16 atoms, 336 k-points) on 16 vCPUs (AMD EPYC), summing to 4.2 min.", "r²SCAN relaxation, 2 runs (spin-polarised): 25 s (8 atoms, 320 k-points, 7 steps) and 29 s (16 atoms, 160 k-points, 6 steps) on 16 vCPUs (AMD EPYC).", "r²SCAN single point with band energies (16 atoms, 336 k-points, bands at 179 k-points, spin-polarised): 71 s on 16 vCPUs (AMD EPYC).", "Together these used 1.9 vCPU-hours."]}}